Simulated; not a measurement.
{"formula": "C16H18O4", "space_group": "P2_1/c", "property": "Bader charges", "method": {"name": "r²SCAN+rVV10, with Bader's analysis of the density", "program": "our DFT code", "known_error": "In our tests on over 100 crystals, our DFT code's and VASP's mean charges of an element differed by 0.01 e in the median, and by about 0.3 e at most, in perchlorates, where our DFT code's match a calculation with all the electrons."}, "notes": ["Sites are numbered by element in the order of the structure's list, and are given only where an element's atoms differ by 0.05 e or more.", "A Bader charge is not an oxidation state: in a salt it's usually smaller, and in an alloy it also counts how the atoms share the space.", "Our own script averages the atoms' charges, and gives any maximum of the density on a bond between two like atoms of a non-metal or metalloid to those atoms.", "The remaining notes are on the crystal's structure and ground state.", "In a crystal of molecules, the gap in r²SCAN+rVV10 was typically 35 to 45% narrower than by G₀W₀ in our tests."], "values": {"mean_charges_e": {"C": 0.17, "H": 0.12, "O": -1.19}, "charges_of_unlike_sites_e": {"C1": 0.54, "C2": -0.02, "C3": -0.04, "C4": -0.03, "C5": -0.03, "C6": -0.02, "C7": 0.48, "C8": 0.46, "H1": 0.64, "H2": 0.01, "H3": 0.07, "H4": 0.06, "H5": 0.06, "H6": 0.05, "H7": 0.04, "H8": 0.04, "H9": 0.06}, "mean_basin_volumes_Å3": {"C": 9.9, "H": 6.1, "O": 14.6}}, "structure": {"cell": {"a": 14.924, "b": 4.929, "c": 8.976, "beta": 97.05}, "sites": [["C", "4e", 0.0289, 0.1063, 0.465], ["C", "4e", 0.1287, 0.0609, 0.5073], ["C", "4e", 0.1748, 0.6419, 0.94], ["C", "4e", 0.1763, 0.218, 0.6196], ["C", "4e", 0.2663, 0.6879, 0.983], ["C", "4e", 0.267, 0.1727, 0.6654], ["C", "4e", 0.3124, 0.5313, 0.0972], ["C", "4e", 0.4491, 0.7287, 0.5829], ["H", "4e", 0.0051, 0.2806, 0.2665], ["H", "4e", 0.0107, 0.1951, 0.0077], ["H", "4e", 0.1401, 0.7324, 0.3516], ["H", "4e", 0.1421, 0.1212, 0.1726], ["H", "4e", 0.2998, 0.6525, 0.4283], ["H", "4e", 0.3032, 0.2049, 0.2537], ["H", "4e", 0.4193, 0.5297, 0.5995], ["H", "4e", 0.4495, 0.7354, 0.9626], ["H", "4e", 0.5177, 0.733, 0.6401], ["O", "4e", 0.0029, 0.0957, 0.3073], ["O", "4e", 0.4015, 0.5627, 0.1494]], "relaxed_in": "r²SCAN+rVV10", "starting_structure": "a measured one from the Crystallography Open Database"}, "ground_state": {"method": "r²SCAN+rVV10", "program": "our DFT code", "energy_above_hull_meV_per_atom": 195, "magnetic_order": "none"}, "notes_on_the_results": {"notes": ["The remaining notes are on the crystal's structure and ground state.", "Its volume ends 6% smaller than in the measured structure from which it began. The calculation leaves out thermal and zero-point expansion."]}, "run_times": {"this_property": ["Our DFT code, r²SCAN+rVV10 single point with Bader charges (76 atoms, 60 k-points): 25 s on 16 vCPUs (AMD EPYC)."]}}